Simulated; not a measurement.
{"formula": "Nd3IrO7", "space_group": "P2_1/c", "property": "magnetic ground state among collinear orders", "method": {"name": "r²SCAN", "program": "our DFT code", "known_error": "On insulators without a U in our tests, it told rightly whether a magnet has a net moment or is an antiferromagnet in 124 of 135, missed measured ordered moments by 0.4 μB on average, and gave an order to 9 of 22 that really have none. Its competing phases and elements may have used any of our builds. Put on one zero, their energies agreed within 0.13 meV per atom in nine of ten, but about one magnetic run in fifty ended in another state."}, "notes": ["The moments are spins alone, and a site's is that within a sphere whose radius is about 0.4 of its atom's shortest bond. That holds only a third to three quarters of a 4d or 5d ion's spin.", "A label such as Ir1 counts that element's sites, in the structure's order.", "The values with spin–orbit coupling rest on a further run, with no atom moved and the spins started along c. All the others leave it out. That run, and the one without it on the same k-points, are VASP's in r²SCAN, since our DFT code can't add it with our PAW files that hold 4f electrons in the core. VASP's hold them there too.", "Nd is calculated as trivalent, with its 4f electrons held in the core, so their moment and levels are left out. Its PAW file is pslibrary's, regenerated with an added f projector that was set by agreement with VASP.", "With spin–orbit coupling a gap in r²SCAN is usually too narrow, so it needn't be nearer the real one than the gap without.", "The ground state's values with spin–orbit coupling are our DFT code's without it, plus the changes that VASP finds in r²SCAN, since our DFT code can't add it with our PAW files that hold 4f electrons in the core.", "The magnetic orders were compared without spin–orbit coupling, which is strong on Ir, and can change which is lowest."], "caution": "Some of these results are doubtful; see the notes after them.", "structure": {"cell": {"a": 6.646, "b": 7.492, "c": 13.227, "beta": 110.95}, "sites": [["Nd", "4e", 0.0282, 0.2446, 0.2915], ["Nd", "4e", 0.4117, 0.7413, 0.485], ["Nd", "4e", 0.4695, 0.0008, 0.745], ["Ir", "2a", 0, 0, 0], ["Ir", "2c", 0, 0, 0.5], ["O", "4e", 0.0213, 0.5473, 0.3627], ["O", "4e", 0.0809, 0.0408, 0.661], ["O", "4e", 0.0909, 0.7497, 0.549], ["O", "4e", 0.2935, 0.0411, 0.5158], ["O", "4e", 0.326, 0.0397, 0.054], ["O", "4e", 0.3381, 0.7248, 0.8017], ["O", "4e", 0.3927, 0.236, 0.3299]], "relaxed_in": "r²SCAN", "starting_structure": "a calculated one from the Materials Project"}, "values": {"magnetic_order_without_4f_moments": "ferrimagnetic", "kind_of_order_is_decided_in_this_method": true, "net_moment_without_4f_moments_μB_per_formula_unit": 0.0, "site_moments_without_4f_moments_μB": {"Ir1": 0.8, "Ir2": -0.79, "O1": 0.23, "O2": -0.03, "O4": -0.25}, "with_spin_orbit": {"sizes_of_spin_moments_without_4f_moments_μB": {"Ir": 0.73, "O": {"from": 0.01, "to": 0.23}}, "net_spin_moment_without_4f_moments_μB_per_formula_unit": 0.81}, "without_it_on_the_same_k_points": {"sizes_of_spin_moments_without_4f_moments_μB": {"Ir": 0.8, "O": {"from": 0.0, "to": 0.25}}, "net_spin_moment_without_4f_moments_μB_per_formula_unit": 0.0}, "list_of_orders": [{"order": "the ground state's order (spins opposed in all of the Ir1–Ir2 pairs at 3.75 Å, all at 6.61 Å and none of the Ir1–Ir1 pairs at 6.64 Å)", "energy_meV_per_magnetic_atom": -17.7}, {"order": "spins opposed in all of the Ir1–Ir2 pairs at 3.75 Å, half at 6.61 Å and none of the Ir1–Ir1 pairs at 6.64 Å", "energy_meV_per_magnetic_atom": -17.1}, {"order": "spins opposed in all of the Ir1–Ir2 pairs at 3.75 Å, none at 6.61 Å and all of the Ir1–Ir1 pairs at 6.64 Å", "energy_meV_per_magnetic_atom": -16.8}, {"order": "parallel spins", "energy_meV_per_magnetic_atom": 0}]}, "ground_state": {"method": "r²SCAN", "program": "our DFT code", "energy_above_hull_meV_per_atom": 0}, "notes_on_the_results": {"notes": ["By their coarse meshes of k-points, the list's energies can be several meV off.", "Its opposed Ir moments are equal, as in an antiferromagnet, and it counts as ferrimagnetic only because no symmetry relates their sites. Spins are opposed in all of the Ir1–Ir2 pairs at 3.75 Å.", "This is the lowest state found from 19 collinear starts. The list's distances and energies, per Ir, are from rougher runs with fewer k-points, on the structure relaxed from parallel spins. With the two compared states relaxed and with the full k-points, this state lies 18.5 meV per Ir below parallel spins. The list leaves out further states, from −16.6 up.", "The ground state's band edges weren't searched for again with spin–orbit coupling, so its gap with that may be too wide.", "Without a U, the gap in r²SCAN of a compound with moments on an open d shell can be several times too narrow.", "By the formula's charges, its Ir has four 5d electrons, and in an octahedron spin–orbit coupling usually leaves such an ion with no moment (J = 0). So the real crystal may well have no moments on Ir, and no order of them. In our tests K₂OsBr₆ and Ba₂YIrO₆ kept their moments even with the coupling, though both are really non-magnetic (Warzanowski et al., doi:10.1103/PhysRevB.108.125120, 2023; and Hammerath et al., arXiv:1707.06027, 2017)."]}}